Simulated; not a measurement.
{"formula": "K2Li12Te7", "space_group": "P-3", "property": "spin–orbit splittings at the band edges", "method": {"name": "r²SCAN with spin–orbit coupling", "program": "dft", "known_error": "In our tests on 11 semiconductors with no atom heavier than tellurium, r²SCAN's split-off energies were typically 5% under the measured ones (in Carrier and Wei, arXiv:cond-mat/0403409), while its gaps are usually too narrow, and its spin splittings have had only one test against measurement (Sakano et al., arXiv:1205.3005)."}, "notes": ["The bands, and so the gap, were made self-consistent with spin–orbit coupling, with no atom moved.", "The crystal has an inversion, which with time reversal keeps every level twofold, so no band's spins are split.", "The remaining notes are on the crystal's structure and ground state.", "The gap in r²SCAN is typically 20 to 30% too narrow, by our tests."], "values": {"r²SCAN_gap_without_the_coupling_eV": 2.74, "r²SCAN_gap_with_the_coupling_eV": 2.68, "valence_top_at": "Γ", "conduction_bottom_at": "L", "valence_spin_splitting_meV": 0, "valence_spin_splitting_coefficient_α_eV_Å": 0, "conduction_spin_splitting_meV": 0, "conduction_spin_splitting_coefficient_α_eV_Å": 0}, "structure": {"cell": {"a": 11.35, "c": 4.512}, "sites": [["K", "2d", "1/3", "2/3", 0.2448], ["Li", "6g", 0.0532, 0.4302, 0.7508], ["Li", "6g", 0.1146, 0.2543, 0.2368], ["Te", "1a", 0, 0, 0], ["Te", "6g", 0.1099, 0.7035, 0.7426]], "relaxed_in": "r²SCAN", "starting_structure": "a calculated one from the Alexandria database"}, "ground_state": {"method": "r²SCAN", "program": "dft", "energy_above_hull_meV_per_atom": 23, "magnetic_order": "none"}, "notes_on_the_results": {"notes": ["Without the coupling, neither edge is a threefold level that lies clear of the other bands, so no split-off energy is given."]}, "run_times": {"this_property": ["r²SCAN+SOC single point with band energies (21 atoms, 20 k-points, with a search for the band edges over many further k-points): 19 s on 16 vCPUs (Intel Xeon)."]}}